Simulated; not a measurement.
{"material": "amorphous SiO₂/largely crystalline HfO₂ with an oxide layer of 75% Lu and 25% Sc", "family": "dipole layers between amorphous silica and largely crystalline hafnia", "design": {"dopant": "Sc", "codopant": "Lu", "share": 75}, "added_cations_1e14_per_cm2": {"Lu": 5.44, "Sc": 1.81}, "method": "Learned potentials made this structure. NEP89 quenched the two films, and PET-MAD relaxed them, and then, with every mass set to 25 u, melted the middle of the stack at 5000 K, held it at 3200 K for 4.5 ps, cooled it to 1400 K in 9 ps and then to 100 K, and relaxed it. r²SCAN at 500 eV (PAW, Γ point, dipole correction) then relaxed it for up to 12 steps, towards 0.12 eV/Å. Atoms tagged 0 stayed where the potentials put them, and those tagged 2 moved as one body. The undoped stacks' and crystalline oxides' values were calculated beforehand in the DFT code, with the same PAW files. A threshold shift is the vacuum step of a blank, which is the same stack with a layer of HfO₂, less this stack's.", "check_against_measurements": "This method missed its check: for six elements, differences between mean shifts were 0.32 V off, where 0.25 was allowed and predicting no change gives 0.44. That supports a large change's direction, and not its size. The other quantities are unchecked. No measured shift was compared for Lu. Measured with Sc alone, in other stacks: −0.05 V for a whole film of its oxide, with fixed charge taken out (Adachi et al., ECS Transactions 11(4), 157, 2007).", "limits": "There is no silicon channel, gate metal or fixed charge, and the layer was put at the interface by hand. The potentials have no explicit long-range electrostatics. PET-MAD's energies favour large dipoles more than r²SCAN's do, so it probably exaggerates differences between layers. The slab's free faces can set its gap. The melt's height is fixed by an assumed volume for each oxide, which the added thickness mostly repeats.", "note": "This is one small glass. Its step scatters from glass to glass by 0.6 to 1.2 V, depending on the layer, so only the mean of many is a prediction. A state's shares are as the DFT code divides it among the atoms, and another division would give other shares.", "zero_of_the_shifts": "The blank only adds HfO₂ to HfO₂, which should shift nothing, yet its vacuum step lies 0.26 ± 0.05 V from that of the stack with no layer, for an unknown cause. So the zero of these shifts is unsure by about that much, and those from the blank were mostly more negative than the measured ones. This layer's mean shift is negative from the blank and positive from the stack with no layer, so the calculation doesn't show which way it moves a threshold.", "threshold_shift_of_all_cells_V": {"mean": -0.256, "standard_error": 0.078, "cells": 124, "mean_from_the_stack_with_no_layer": 0.012}, "r2SCAN": {"vacuum_step_hafnia_less_silica_eV": 0.516, "slab_gap_eV": 2.289, "highest_filled_state_shares": {"Si": 0.01, "O": 0.89, "Hf": 0.01, "Lu": 0.07, "Sc": 0.01}, "lowest_empty_state_shares": {"Si": 0.47, "O": 0.53, "Hf": 0.0, "Lu": 0.0, "Sc": 0.0}, "threshold_shift_V": -2.599, "largest_force_left_eV_per_angstrom": 0.111, "dopants": {"Lu": {"effective_coordination_number": 5.37, "oxygen_bond_angstrom": 2.24, "share_of_its_oxygens_on_Si": 0.38, "share_of_its_oxygens_on_Hf": 0.62}, "Sc": {"effective_coordination_number": 5.28, "oxygen_bond_angstrom": 2.081, "share_of_its_oxygens_on_Si": 0.27, "share_of_its_oxygens_on_Hf": 0.64}}, "Si_O_Si_bridges": 41, "oxygens_on_one_Si": 13, "O_O_bonds": 0}, "structure_from_the_learned_potentials": {"cell_angstrom": [10.5, 10.5, 29.0], "elements": "Si Si Si O O Si O Si O O O O O Si O Si O Si O O O Si O O Si O O O O O Si Si Si O Si Si O Si O O O O Si O Si O O O O O Si Si O O O Si Si O O O Si O O Si O O O O O O O O Hf O O O Hf O O O O O O O O O O O Hf Hf O O O O Hf O Hf Hf Hf Hf Hf O O O O Hf O Hf O Hf Hf O O O O Hf O O Hf O Hf Hf Hf O O Hf Hf O Hf Hf O O O O Hf O O O O O O O O O O Lu O Sc O O O O Lu Lu O O O O Lu Lu Lu Sc O O", "tags": "10000010011110101010001000001111110011000001101000111111111011110110100012221221221222211111122111212121121212221121112221122111221221211122122111111111111111111111", "positions_angstrom": [[6.151, 2.722, 13.076], [4.351, 6.326, 8.83], [2.448, 8.462, 7.982], [2.838, 4.144, 6.142], [7.627, 9.33, 5.284], [5.653, 1.527, 7.731], [5.321, 0.522, 8.953], [7.677, 0.293, 5.978], [6.146, 0.677, 6.412], [0.728, 4.704, 12.862], [4.44, 8.868, 10.609], [3.834, 6.326, 10.35], [0.826, 10.179, 11.219], [7.079, 5.138, 6.084], [5.928, 9.333, 14.091], [1.261, 4.443, 6.391], [2.166, 7.94, 11.659], [0.442, 7.311, 6.332], [6.471, 1.65, 14.271], [1.574, 8.473, 6.598], [0.241, 3.421, 5.59], [9.214, 2.897, 5.907], [8.999, 5.916, 12.177], [8.537, 1.519, 5.247], [8.112, 7.9, 5.914], [5.745, 7.101, 8.672], [7.882, 7.853, 7.535], [10.353, 6.924, 7.783], [0.191, 5.459, 10.261], [2.666, 6.59, 14.745], [0.98, 8.636, 10.803], [8.585, 2.014, 11.294], [8.629, 7.292, 11.413], [10.007, 8.012, 10.982], [7.291, 6.694, 8.524], [4.309, 4.074, 6.82], [5.243, 7.998, 16.23], [7.306, 8.506, 13.964], [3.362, 9.729, 8.33], [4.557, 2.524, 7.132], [8.149, 4.062, 5.522], [8.451, 0.153, 7.396], [8.473, 1.536, 8.264], [9.293, 1.0, 12.335], [4.131, 10.217, 9.7], [7.405, 5.312, 7.676], [1.4, 8.342, 9.242], [3.285, 7.091, 7.896], [7.002, 2.208, 8.334], [9.685, 7.836, 5.48], [0.274, 0.387, 12.587], [10.079, 4.807, 11.754], [7.969, 6.772, 9.98], [4.371, 7.091, 12.808], [7.878, 4.625, 16.554], [9.922, 9.663, 15.2], [0.706, 4.146, 14.481], [8.871, 1.363, 9.817], [9.397, 3.438, 11.294], [4.376, 4.826, 8.254], [3.763, 7.584, 11.422], [7.039, 2.246, 11.725], [2.227, 3.506, 14.69], [0.331, 5.702, 8.74], [0.984, 4.418, 8.011], [3.369, 0.743, 10.626], [1.332, 1.529, 13.012], [9.368, 2.627, 7.504], [8.31, 9.581, 14.792], [7.318, 6.586, 5.349], [1.026, 5.926, 5.754], [5.529, 4.662, 5.894], [1.268, 9.882, 19.727], [3.82, 6.435, 21.93], [6.308, 1.188, 23.689], [3.821, 9.934, 21.932], [6.514, 2.958, 19.683], [6.35, 6.435, 21.732], [1.103, 6.431, 21.753], [2.44, 4.672, 19.788], [6.307, 4.686, 23.687], [3.508, 1.181, 23.75], [5.138, 10.062, 18.057], [8.748, 8.183, 23.753], [1.062, 4.681, 23.709], [6.308, 8.191, 23.682], [9.077, 2.928, 21.938], [5.242, 1.199, 20.093], [6.523, 9.928, 19.555], [1.396, 7.011, 16.222], [2.565, 6.332, 17.765], [7.752, 4.594, 19.439], [10.244, 8.301, 16.023], [6.35, 9.942, 21.728], [2.359, 6.432, 23.333], [0.195, 9.733, 13.74], [1.41, 6.409, 19.599], [9.187, 4.86, 18.067], [10.195, 1.18, 22.233], [9.16, 1.037, 17.982], [7.6, 9.933, 23.317], [4.912, 5.021, 15.869], [1.104, 9.933, 21.752], [3.971, 1.034, 16.26], [4.539, 2.884, 12.809], [2.359, 2.93, 23.332], [7.78, 8.232, 19.942], [10.192, 4.68, 22.235], [5.26, 8.196, 20.017], [7.6, 6.432, 23.32], [2.359, 9.932, 23.333], [9.077, 9.931, 21.936], [2.441, 8.269, 19.442], [6.704, 4.102, 13.681], [6.352, 2.931, 21.73], [1.167, 2.966, 19.511], [2.521, 2.862, 17.928], [7.782, 1.553, 16.625], [7.6, 2.929, 23.319], [3.508, 8.182, 23.749], [4.939, 4.684, 22.213], [6.417, 6.275, 16.305], [6.552, 6.502, 19.661], [1.104, 2.926, 21.75], [3.823, 2.933, 21.934], [9.166, 8.238, 18.458], [4.015, 1.367, 18.229], [2.633, 8.679, 16.449], [4.938, 8.186, 22.211], [4.94, 1.184, 22.213], [2.506, 0.891, 19.479], [1.063, 8.183, 23.71], [8.746, 4.679, 23.75], [7.743, 1.314, 19.448], [10.193, 8.182, 22.235], [10.063, 2.97, 18.027], [10.44, 8.093, 20.132], [5.305, 2.923, 18.103], [1.064, 1.184, 23.71], [8.75, 1.179, 23.751], [7.317, 7.09, 14.723], [9.078, 6.432, 21.94], [3.506, 4.684, 23.748], [7.77, 8.241, 12.382], [7.854, 6.714, 17.915], [3.902, 4.637, 18.157], [10.494, 1.255, 20.067], [3.276, 1.292, 12.472], [0.431, 5.305, 15.577], [5.266, 4.692, 20.121], [10.441, 4.706, 19.973], [10.483, 6.525, 18.051], [8.019, 3.085, 15.148], [3.878, 8.497, 14.598], [5.282, 6.361, 18.138], [7.864, 9.743, 17.881], [10.021, 3.076, 14.573], [10.433, 0.516, 15.966], [2.032, 1.272, 15.278], [3.906, 4.947, 14.087], [6.187, 0.208, 15.857], [4.018, 8.126, 17.907], [3.212, 10.484, 13.926], [10.404, 9.889, 18.279]]}, "structure_after_r2SCAN": {"cell_angstrom": [10.5, 10.5, 29.0], "elements": "Si Si Si O O Si O Si O O O O O Si O Si O Si O O O Si O O Si O O O O O Si Si Si O Si Si O Si O O O O Si O Si O O O O O Si Si O O O Si Si O O O Si O O Si O O O O O O O O Hf O O O Hf O O O O O O O O O O O Hf Hf O O O O Hf O Hf Hf Hf Hf Hf O O O O Hf O Hf O Hf Hf O O O O Hf O O Hf O Hf Hf Hf O O Hf Hf O Hf Hf O O O O Hf O O O O O O O O O O Lu O Sc O O O O Lu Lu O O O O Lu Lu Lu Sc O O", "tags": "10000010011110101010001000001111110011000001101000111111111011110110100012221221221222211111122111212121121212221121112221122111221221211122122111111111111111111111", "positions_angstrom": [[6.183, 2.863, 12.881], [4.351, 6.326, 8.83], [2.448, 8.462, 7.982], [2.838, 4.144, 6.142], [7.627, 9.33, 5.284], [5.653, 1.527, 7.731], [5.362, 0.492, 8.925], [7.677, 0.293, 5.978], [6.146, 0.677, 6.412], [0.843, 4.877, 12.781], [4.514, 8.882, 10.543], [3.81, 6.344, 10.337], [0.797, 10.242, 11.048], [7.079, 5.138, 6.084], [6.016, 9.517, 13.83], [1.261, 4.443, 6.391], [2.255, 8.069, 11.649], [0.442, 7.311, 6.332], [6.509, 1.812, 14.077], [1.574, 8.473, 6.598], [0.241, 3.421, 5.59], [9.214, 2.897, 5.907], [9.006, 5.939, 12.15], [8.537, 1.519, 5.247], [8.112, 7.9, 5.914], [5.745, 7.101, 8.672], [7.882, 7.853, 7.535], [10.353, 6.924, 7.783], [0.256, 5.474, 10.258], [2.77, 6.731, 14.548], [1.025, 8.676, 10.783], [8.638, 2.079, 11.243], [8.69, 7.31, 11.357], [10.108, 7.964, 10.977], [7.291, 6.694, 8.524], [4.309, 4.074, 6.82], [5.405, 8.212, 15.995], [7.384, 8.686, 13.737], [3.362, 9.729, 8.33], [4.557, 2.524, 7.132], [8.149, 4.062, 5.522], [8.451, 0.153, 7.396], [8.473, 1.536, 8.264], [9.311, 1.054, 12.289], [4.156, 10.223, 9.671], [7.405, 5.312, 7.676], [1.421, 8.308, 9.233], [3.285, 7.091, 7.896], [7.002, 2.208, 8.334], [9.685, 7.836, 5.48], [0.314, 0.458, 12.444], [10.131, 4.865, 11.74], [8.041, 6.767, 9.931], [4.516, 7.157, 12.707], [8.03, 4.831, 16.261], [10.013, 9.781, 14.988], [0.826, 4.281, 14.377], [8.931, 1.392, 9.787], [9.479, 3.482, 11.273], [4.376, 4.826, 8.254], [3.818, 7.634, 11.368], [7.078, 2.35, 11.554], [2.34, 3.614, 14.516], [0.363, 5.718, 8.744], [0.984, 4.418, 8.011], [3.372, 0.77, 10.541], [1.349, 1.619, 12.842], [9.368, 2.627, 7.504], [8.399, 9.734, 14.582], [7.318, 6.586, 5.349], [1.026, 5.926, 5.754], [5.529, 4.662, 5.894], [1.469, 10.073, 19.44], [4.04, 6.641, 21.631], [6.527, 1.394, 23.39], [4.04, 10.14, 21.632], [6.734, 3.166, 19.39], [6.569, 6.641, 21.433], [1.322, 6.637, 21.454], [2.638, 4.848, 19.514], [6.526, 4.892, 23.387], [3.728, 1.387, 23.451], [5.351, 10.26, 17.796], [8.967, 8.388, 23.453], [1.282, 4.887, 23.41], [6.527, 8.397, 23.383], [9.296, 3.134, 21.638], [5.443, 1.408, 19.8], [6.746, 10.119, 19.28], [1.556, 7.199, 16.034], [2.781, 6.534, 17.516], [7.97, 4.784, 19.085], [10.323, 8.444, 15.849], [6.569, 10.148, 21.429], [2.579, 6.638, 23.034], [0.28, 9.739, 13.53], [1.619, 6.595, 19.34], [9.431, 5.06, 17.715], [10.414, 1.385, 21.933], [9.349, 1.235, 17.717], [7.82, 10.139, 23.018], [5.053, 5.218, 15.674], [1.324, 10.139, 21.452], [4.152, 1.169, 16.035], [4.583, 3.04, 12.58], [2.578, 3.136, 23.033], [7.993, 8.422, 19.654], [10.411, 4.885, 21.936], [5.468, 8.395, 19.711], [7.82, 6.638, 23.02], [2.578, 10.138, 23.034], [9.296, 10.136, 21.636], [2.652, 8.47, 19.184], [6.722, 4.265, 13.441], [6.571, 3.137, 21.43], [1.361, 3.16, 19.213], [2.711, 3.038, 17.622], [7.932, 1.734, 16.379], [7.819, 3.135, 23.019], [3.727, 8.388, 23.45], [5.158, 4.89, 21.914], [6.595, 6.452, 16.067], [6.796, 6.687, 19.375], [1.324, 3.132, 21.451], [4.042, 3.139, 21.634], [9.383, 8.437, 18.158], [4.226, 1.562, 17.986], [2.751, 8.88, 16.226], [5.157, 8.392, 21.912], [5.159, 1.39, 21.913], [2.696, 1.089, 19.194], [1.283, 8.389, 23.41], [8.966, 4.885, 23.451], [7.944, 1.508, 19.176], [10.412, 8.388, 21.936], [10.26, 3.157, 17.722], [10.653, 8.301, 19.837], [5.521, 3.11, 17.809], [1.283, 1.39, 23.41], [8.969, 1.384, 23.452], [7.432, 7.257, 14.462], [9.297, 6.637, 21.641], [3.726, 4.889, 23.448], [7.828, 8.384, 12.167], [8.063, 6.922, 17.606], [4.12, 4.822, 17.897], [10.69, 1.461, 19.769], [3.29, 1.473, 12.331], [0.569, 5.397, 15.529], [5.487, 4.885, 19.823], [10.64, 4.911, 19.658], [10.699, 6.734, 17.795], [8.083, 3.25, 14.915], [3.998, 8.665, 14.416], [5.493, 6.562, 17.882], [8.06, 9.937, 17.596], [10.102, 3.256, 14.393], [10.54, 0.653, 15.688], [2.188, 1.409, 15.172], [4.052, 5.097, 13.9], [6.354, 0.329, 15.674], [4.232, 8.312, 17.709], [3.294, 10.653, 13.745], [10.604, 10.099, 17.999]]}, "run_times": ["melt and quench of 2 cells with the learned potential PET-MAD, 64 runs (164 atoms): 2,024 to 5,140 s each on 4 vCPUs (AMD EPYC, Intel Xeon).", "r²SCAN relaxation, 128 runs (164 atoms): 130 to 1,020 s each on 16 vCPUs (AMD EPYC, Intel Xeon).", "HSE06 single point, 4 runs (164 atoms): 425 to 596 s each on 16 vCPUs (AMD EPYC)."]}